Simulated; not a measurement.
{"formula": "FeIr", "space_group": "C2/m", "property": "magnetic moments under pressure", "method": {"name": "r²SCAN, from cells of slightly less and more volume with the shape and atoms relaxed, at 0 K", "program": "dft", "known_error": "In our tests of r²SCAN on three strongly magnetic metals, the net moment's fall with pressure was within 12% of the measured one in two of them, but three times too small in YFe₂, and in 29 crystals whose d ln m/d ln V was 1 or more, another meta-GGA found no magnetic order in half, and typically differed by a factor of two in the rest."}, "notes": ["The values leave out spin–orbit coupling.", "The remaining notes are on the crystal's structure and ground state.", "r²SCAN puts the magnetic metals Cr, Fe and Co too low in energy beside many of their compounds, so one that has been made can seem unstable, most of all where that element is among its competing phases.", "r²SCAN can give a metal moments that are too large, or that the real one lacks, and can choose the wrong order."], "structure": {"cell": {"a": 9.981, "b": 2.718, "c": 4.493, "beta": 119.12}, "sites": [["Fe", "4i", 0.121, 0, 0.4504], ["Ir", "4i", 0.3729, 0, 0.0384]], "relaxed_in": "r²SCAN", "starting_structure": "a calculated one from the Alexandria database"}, "values": {"log_moment_slope_with_log_volume": 0.73, "hydrostatic_bulk_modulus_GPa": 240}, "ground_state": {"method": "r²SCAN", "program": "dft", "energy_above_hull_meV_per_atom": 79, "magnetic_order": "antiferromagnetic"}, "notes_on_the_results": {"notes": ["With 2% less and more volume (steps of 0.02 in ln V), and the shape and atoms relaxed, in the same magnetic order, the pressure changes by +5.02 and −4.59 GPa, which is a bulk modulus of 240 GPa. Each 1% of volume changes a by 0.39%, b by 0.31% and c by 0.31%, and the angles too.", "The integral of the spin density's size, which is 1.72 μB per atom, changes by −1.51% when squeezed and by +1.42% when stretched, so d ln m/d ln V is 0.73.", "The remaining notes are on the crystal's structure and ground state.", "The crystal lies 79 meV per atom above another structure of this formula, one built by analogy with a form of FeRh, in space group Pm-3m."]}, "run_times": {"this_property": ["r²SCAN relaxation in a fixed cell, 9 runs (8 atoms, 800 k-points, spin-polarised): from 21 s (3 steps) to 39 s (4 steps) on 16 vCPUs (AMD EPYC), summing to 4.0 min."]}}